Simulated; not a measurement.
{"formula": "Rb3CeSm3S8", "space_group": "R-3m", "property": "refractive index and optical absorption", "method": {"name": "r²SCAN+rVV10 by independent particles, moved to HSE06's gap, without excitons, local fields, phonons or spin–orbit coupling", "program": "our DFT code", "known_error": "We have no test with 4f electrons held in the core, and in our tests on 54 other crystals with direct gaps over 1.2 eV, it missed the refractive index measured below the gap by 3% on average."}, "notes": ["The 4f electrons of Sm are held in the core, so every transition from or to them is missing, and the real crystal can absorb light below these onsets. r²SCAN+rVV10 misplaces the f levels of Ce, so the transitions from or to them are unreliable.", "The onsets share the error of HSE06's gap. In our three tests on gaps that end in an empty f level, HSE06 without spin–orbit coupling lay 0 to 1.1 eV above the measured optical gap.", "The remaining notes are on the crystal's structure and ground state.", "Sm is calculated as trivalent, with its 4f electrons held in the core, so their moment and levels are left out. Its PAW file is pslibrary's, regenerated with an added f projector that was set by agreement with VASP.", "r²SCAN leaves the 4f electron of trivalent Ce at the Fermi level, which can make an insulator a metal. A partly filled 4f shell has several states in r²SCAN, and a calculation can end in one that is up to 0.1 eV per atom above the lowest. Sm's empty 4f level may really lie below the conduction band, and narrow the gap.", "The gap in r²SCAN+rVV10 is typically 20 to 30% too narrow, by our tests."], "caution": "The crystal's structure or ground state is in some doubt; see the notes after the results.", "values": {"refractive_index_at_long_wavelengths": 2.14, "electronic_permittivity": 4.58, "refractive_index_at_589_nm": 2.27, "refractive_index_at_589_nm_by_polarisation": {"across c": 2.35, "along c": 2.11}, "birefringence_at_long_wavelengths": 0.169, "birefringence_at_589_nm": 0.239, "abbe_number": null, "onset_of_direct_absorption_at_1_per_μm_eV": 2.78, "onset_above_band_gap_eV": 0.24, "onset_of_direct_absorption_at_10_per_μm_eV": 3.11, "direct_absorption_at_589_nm_per_μm": 0, "efficiency_of_an_ideal_solar_cell_0.5_μm_thick_by_direct_absorption_percent": 7.7}, "structure": {"cell": {"a": 8.202, "c": 23.118}, "sites": [["Rb", "9d", 0.5, 0, 0.5], ["Ce", "3a", 0, 0, 0], ["Sm", "9e", 0.5, 0, 0], ["S", "6c", 0, 0, 0.268], ["S", "18h", 0.1628, 0.8372, 0.0636]], "relaxed_in": "r²SCAN+rVV10", "starting_structure": "a calculated one from the Alexandria database"}, "ground_state": {"method": "r²SCAN+rVV10", "program": "our DFT code", "energy_above_hull_meV_per_atom": 27, "magnetic_order_without_the_4f_moments_of_Sm": "none"}, "notes_on_the_results": {"notes": ["Every transition is moved up by 1.13 eV, which makes the least direct gap 2.59 eV, as in HSE06. The band gap in HSE06 is 2.53 eV, and without phonons nothing is absorbed between the two.", "The transition across r²SCAN+rVV10's least direct gap, at Γ, is forbidden or nearly so: its Kane energy 2|p|²/m is under 0.01 eV. The first transition at that point whose mean Kane energy is 1 eV or more lies 1.80 eV higher.", "Some polarisation reaches 1 per μm at 2.76 eV, and at 2.87 eV all of them do, a spread of 0.10 eV. By axis, it is first reached at 2.76 eV across c and 2.87 eV along c.", "Up to 10 eV, the mean ε₂, smoothed by 0.1 eV, has peaks of 2.3 at 3.3 eV, 5.6 at 5.1 eV and 7.7 at 7.7 eV.", "The mean index rises by 0.1505 from 656 to 486 nm, for an Abbe number of 8.5, which doesn't count, since the crystal absorbs at or near those wavelengths.", "Sunlight (AM1.5G) offers 5.8 mA/cm² above the band gap of 2.53 eV, of which a film 500 nm thick on a mirror, with no reflection at its front, absorbs 3.8 by direct transitions. With only the radiative loss of a perfect absorber with that gap, a film's efficiency would be 7.7%.", "The remaining notes are on the crystal's structure and ground state.", "Its Ce comes out tetravalent, with no moment, which is doubtful in a compound without N, O, F or Cl: in our tests Ce was trivalent in all 30 such compounds that had a gap and a measured structure, though most of their formulas ask for that. So the real crystal, if it exists, may have moments on Ce, and then a narrower gap or none, whatever the method's usual error."]}, "run_times": {"this_property": ["Our DFT code, HSE06 single point with band energies (15 atoms, 50 k-points, bands at 3 k-points): 3.0 min on 16 vCPUs (Intel Xeon).", "Our DFT code, r²SCAN+rVV10 single point with independent-particle optics (15 atoms, 50 k-points, 166 bands, k·p interpolation between the k-points): 3.0 min on 4 vCPUs (Intel Xeon).", "Our DFT code, r²SCAN+rVV10 single point with independent-particle optics (15 atoms, 50 k-points, 1 k-point for the optics, 51 empty bands): 99 s on 4 vCPUs (Intel Xeon).", "Together these used 67 vCPU-minutes."]}}